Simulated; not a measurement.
{"formula": "TiFe2", "space_group": "P6_3/mmc", "property": "dilute substitutional solute", "of": {"solute": "Se"}, "method": {"name": "r²SCAN supercell, relaxed in a fixed cell and corrected for its strain", "program": "dft", "known_error": "In pure non-magnetic metals, plain r²SCAN missed 22 measured heats of solution by 0.13 eV on average and up to 0.5, 32 changes of volume by 0.6 Å³ and up to 3.8, with transition metals' the worst, and 18 bindings with a vacancy by 0.07 eV and up to 0.2, and all three heats at saturation were 0.3 to 0.7 eV too high; no compound was checked; no magnet was checked in this functional."}, "notes": ["One atom of Se took the place of one of Fe or Ti in a ferrimagnetic supercell of 96 atoms that repeats every 9.7 Å, and the atoms were relaxed in the fixed cell. Each of three unlike sites was calculated.", "An element's sites are numbered in the order in which the structure lists them.", "The remaining notes are on the crystal's structure and ground state.", "A real form can lie above another if it is made at high pressure or temperature. DFT can also misrank two forms, as r²SCAN puts rutile above anatase, and hcp Co above bcc.", "r²SCAN puts the magnetic metals Cr, Fe and Co too low in energy beside many of their compounds, so one that has been made can seem unstable, most of all where that element is among its competing phases.", "r²SCAN can give a metal moments that are too large, or that the real one lacks, and can choose the wrong order."], "values": {"replaces": "Fe", "site": ["Fe", "2a", 0, 0, 0], "heat_of_solution_from_its_element_eV": -0.55, "chemical_potential_of_the_replaced_atom_for_that_heat_from_its_element_eV": -0.18, "heat_of_solution_at_saturation_eV": 1.55, "change_of_volume_Å3_per_solute_atom": 2.9}, "structure": {"cell": {"a": 4.844, "c": 7.852}, "sites": [["Ti", "4f", "1/3", "2/3", 0.0604], ["Fe", "2a", 0, 0, 0], ["Fe", "6h", 0.8311, 0.6622, 0.25]], "relaxed_in": "r²SCAN", "starting_structure": "a measured one from the Crystallography Open Database"}, "ground_state": {"method": "r²SCAN", "program": "dft", "energy_above_hull_meV_per_atom": 7, "magnetic_order": "ferrimagnetic"}, "notes_on_the_results": {"notes": ["Its heat of solution on Fe1 is −0.55 eV, counted from trigonal Se (space group P3_121), so dissolving it gives off heat. That is for the growth of the host that favours the solute most, with a chemical potential, counted from the element at 0 K, of −0.18 eV for Fe, in equilibrium with solid TiFe from the Materials Project. The heat would be −0.28 eV on Fe2 and 0.96 eV on Ti, in the growth that favours each. So those differences needn't be site preferences. The Se prefers the site of Fe1 to that of Ti by 1.86 eV where the host is grown poorest in Fe, and the site of Fe1 to that of Ti by 1.34 eV where it is poorest in Ti. At saturation the heat on Fe1 is 1.55 eV, with chemical potentials, counted from the elements at 0 K, of −1.93 eV for Se and 0.00 eV for Fe, in equilibrium with elemental Fe and solid TiSe (structure by analogy). That heat depends on how stable solid TiSe really is, for which only a predicted structure was used. The higher the heat at saturation, the less dissolves.", "With the Se on Fe1, relaxing moves the nearest atoms: 6 Fe by 0.05 Å outwards; 6 Ti by 0.03 Å outwards. The Se stays on the site, and as nearest neighbours has 6 Fe at 2.47 Å and 6 Ti at 2.86 Å. By the cell's stress and the host's bulk modulus, each atom of Se would swell the crystal by 2.9 Å³, or 22% of a mean atom's volume. The Se has next to no moment. It changes the crystal's net moment by −2.05 μB.", "On Fe2 the Se would change the volume by +2.8 Å³, has next to no moment, and has 6 Fe at 2.41 to 2.52 Å and 6 Ti at 2.85 to 2.88 Å. On Ti it would change the volume by +2.2 Å³, has a moment of 0.19 μB along the host's, and has 12 Fe at 2.85 to 2.88 Å and 4 Ti at 2.91 Å.", "No site between the atoms was calculated. Each cell was relaxed again after the Se had been pushed 0.3 Å off its place, so that no symmetry could hold it. That gained no more than 0.02 eV. A lower form may still have been missed. Zero-point motion and the entropy of vibrations are left out.", "The remaining notes are on the crystal's structure and ground state.", "The crystal lies 7 meV per atom above another structure of this formula, one built by analogy in space group Fd-3m."]}, "run_times": {"this_property": ["Choice of a supercell: 2 s on 16 vCPUs (AMD EPYC).", "r²SCAN single point (12 atoms, 1,152 k-points, spin-polarised): 63 s on 4 vCPUs (Intel Xeon 6975P-C).", "r²SCAN single point, 5 runs (spin-polarised): from 19 s (12 atoms, 1,152 k-points) to 17 min (96 atoms, 144 k-points) on 16 vCPUs (Intel Xeon), summing to 39 min.", "r²SCAN relaxation in a fixed cell, 9 runs (96 atoms, 18 k-points, spin-polarised): from 1.8 min (4 steps) to 11 min (5 steps) on 16 vCPUs (Intel Xeon), summing to 52 min.", "Together these used 24 vCPU-hours.", "Its runs, timed or not, include those on the perfect crystal, but not any shared ones behind its elements' energies and its competing phases."]}}